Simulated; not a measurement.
{"formula": "La4Ge3S12", "space_group": "R3c", "property": "relaxed structure and formation energy", "method": {"name": "r²SCAN", "program": "dft", "known_error": "On compounds other than oxides and halides in our tests, it missed measured formation enthalpies by 0.06 eV per atom and volumes by 1.6% on average. Its competing phases and elements may have used any of our builds. Put on one zero, their energies agreed within 0.13 meV per atom in nine of ten, but about one magnetic run in fifty ended in another state."}, "notes": ["A learned potential took the relaxation's first steps, and DFT finished it. No distortion of lower symmetry was looked for, except any that an order of spins or orbitals brings, so the crystal may be unstable against one.", "The hull is built from a list of measured and predicted phases of these elements, in the same method. Most of those were relaxed by a learned potential and then loosely by DFT, which in a few left the potential's cell as it was.", "A label such as La1 counts that element's sites, in the structure's order.", "The formation energy is relative to double hcp La, diamond Ge and orthorhombic S₈.", "Our list of phases has no other structure of this formula, so none was compared.", "The gap in r²SCAN is typically 20 to 30% too narrow, by our tests."], "structure": {"cell": {"a": 19.599, "c": 8.142}, "sites": [["La", "6a", 0, 0, 0], ["La", "18b", 0.0032, 0.2311, 0.2056], ["Ge", "18b", 0.1462, 0.4667, 0.3222], ["S", "18b", 0.0633, 0.3946, 0.5182], ["S", "18b", 0.0857, 0.2011, 0.501], ["S", "18b", 0.1242, 0.0606, 0.7506], ["S", "18b", 0.1539, 0.3794, 0.1645]], "relaxed_in": "r²SCAN", "before_relaxation": {"source": "a calculated one from the Materials Project", "space_group": "R3c", "cell": {"a": 19.583, "c": 8.136}, "sites": [["La", "6a", 0, 0, 0], ["La", "18b", 0.0031, 0.231, 0.2045], ["Ge", "18b", 0.1462, 0.4666, 0.3212], ["S", "18b", 0.0632, 0.3943, 0.5173], ["S", "18b", 0.0857, 0.201, 0.5002], ["S", "18b", 0.1243, 0.0605, 0.7505], ["S", "18b", 0.154, 0.3793, 0.1635]]}}, "values": {"formation_energy_eV_per_atom": -1.557, "energy_above_hull_meV_per_atom": 0, "cohesive_energy_eV_per_atom": 4.86, "band_gap_eV": 2.35, "gap_is_direct": false, "least_direct_gap_eV": 2.44, "density_g_per_cm3": 4.26, "volume_Å3_per_atom": 23.76, "magnetic_order": "none", "dimensions_of_bonding": 3, "is_polar": true, "nearest_neighbours_Å": {"Ge–S": 2.2, "La–S": 2.9}, "neighbours": {"La1": "9 S (6 at 2.93 and 3 at 3.43 Å)", "La2": "9 S (7 at 2.90 to 3.11 and 2 at 3.59 to 3.79 Å) and 1 Ge at 3.74 Å", "Ge": "4 S (2 at 2.20, 1 at 2.21 and 1 at 2.25 Å) [GeS₄ tetrahedron, angles 101 to 124°]", "S1 and S4": "1 Ge at 2.20 to 2.21 Å and 3 La (2 at 2.90 to 3.04 and 1 at 3.59 to 3.79 Å)", "S2": "1 Ge at 2.20 Å and 3 La (1 at 3.04, 1 at 3.11 and 1 at 3.43 Å)", "S3": "1 Ge at 2.25 Å and 3 La (2 at 2.93 and 1 at 2.94 Å)"}, "lowest_mixture_of_other_formulas": [{"formula": "La2GeS5", "space_group": "P2_1/c", "share_of_atoms": 0.842, "formation_energy_eV_per_atom": -1.771, "structure_is_from": "the Materials Project"}, {"formula": "GeS2", "space_group": "P2_1/c", "share_of_atoms": 0.158, "formation_energy_eV_per_atom": -0.402, "structure_is_from": "the Materials Project"}], "energy_above_that_mixture_meV_per_atom": -2}, "measured": ["Measured: density 4.29 g/cm³ (Ge3La4S12 type, directly measured density).", "Measured: density 4.36 g/cm³ (rhombohedral, hexagonal axes, calculated from X-ray cell)."], "notes_on_the_results": {"notes": ["Through its 9 S, La1 shares faces with 2 La, edges with 6 La and 3 Ge, and corners with 3 Ge. Through its 9 S, La2 shares faces with 2 La, edges with 2 La and 3 Ge, and corners with 8 La and 3 Ge. Through its 4 S, Ge shares edges with 4 La, and corners with 4 La.", "The relaxed crystal is itself among the listed phases, one from the Materials Project, and the Materials Project or the COD lists a sample in its space group.", "No moments survive from a start with parallel spins.", "The band gap is indirect, from Γ to a point near k = (0.7, 0.06, 0.15). At their nearest, the two edges' k-points lie 0.30 Å⁻¹ apart. The least direct gap lies at a point near k = (0.41, 0.08, 0.07). Here k is in the reciprocal axes of the conventional cell."]}, "run_times": {"relaxation_and_ground_state": ["The learned potential PET-MAD, first guess at the structure, which DFT may not use (38 atoms): 17 s on 4 vCPUs (AMD EPYC).", "r²SCAN single point, 2 runs (38 atoms): 19 s (54 k-points) and 22 s (3×3×3 k-mesh, spin-polarised) on 16 vCPUs (AMD EPYC).", "r²SCAN relaxation (38 atoms, 3×3×3 k-mesh, 6 steps): 19 s on 16 vCPUs (AMD EPYC).", "r²SCAN single point with band energies, 3 runs (38 atoms, 3×3×3 k-mesh): from 34 s (bands at 24 k-points) to 46 s (bands at 38 k-points) on 16 vCPUs (AMD EPYC), summing to 2.0 min.", "Together these used 50 vCPU-minutes."]}}